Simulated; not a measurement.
{"formula": "C13H12N4O4", "space_group": "P2_1", "property": "orbital make-up of the electronic states", "method": {"name": "r²SCAN+rVV10, with Löwdin's projections of the states", "program": "our DFT code", "known_error": "In our tests on 61 crystals, our DFT code and VASP agreed within 0.05 eV on a centre and 1 point on a share nine times in ten, but another choice of orbitals often changes a share by 10 to 60% of itself, and typically moves a centre by 0.1 eV, or by 0.3 for an early metal's d and 0.7 for a metal's p."}, "notes": ["Our DFT code projects the states on free atoms' orbitals, made orthogonal by Löwdin's method, and our own script averages over energy, so counts and shares are approximate.", "A shell's centre is the mean energy of the middle 80% of its filled states, over all its element's atoms, and its marks are the means around their 10% and 90% points. Its count includes its share of the bonds, so a formally empty shell has one too.", "What a shell has below the lowest energy that is counted, as in the 2s bands of N, O and F, is left out, so its count can be short.", "Energies are from the valence-band top, and states are counted down to −12 eV. A shell may have gaps between its marks, so its centre is a mean and needn't be a level. Weight in a distant band can pull a mark far out, and the centre too.", "The shares of the highest filled and the lowest empty state are means over any states that are degenerate with them. Those within 0.3 eV can differ, since a flatter band nearby can outweigh that state.", "The rest of the states lies in shells that aren't named, such as most elements' outer s, or in no orbital, as between the atoms.", "The remaining notes are on the crystal's structure and ground state.", "In a crystal of molecules, the gap in r²SCAN+rVV10 was typically 35 to 45% narrower than by G₀W₀ in our tests."], "structure": {"cell": {"a": 8.197, "b": 8.477, "c": 8.799, "beta": 94.52}, "sites": [["C", "2a", 0.0067, 0, 0.3987], ["C", "2a", 0.0201, 0.6168, 0.7112], ["C", "2a", 0.1123, 0.4665, 0.5015], ["C", "2a", 0.1476, 0.257, 0.863], ["C", "2a", 0.1662, 0.7017, 0.7194], ["C", "2a", 0.1743, 0.1259, 0.7715], ["C", "2a", 0.2575, 0.5524, 0.5072], ["C", "2a", 0.2699, 0.3679, 0.8905], ["C", "2a", 0.2823, 0.671, 0.6167], ["C", "2a", 0.3458, 0.3934, 0.2809], ["C", "2a", 0.389, 0.5213, 0.399], ["C", "2a", 0.415, 0.3445, 0.8249], ["C", "2a", 0.4377, 0.2048, 0.7364], ["H", "2a", 0.0723, 0.1401, 0.21], ["H", "2a", 0.0767, 0.0413, 0.7472], ["H", "2a", 0.09, 0.3726, 0.4191], ["H", "2a", 0.1205, 0.9342, 0.4076], ["H", "2a", 0.1898, 0.791, 0.8064], ["H", "2a", 0.2325, 0.4226, 0.2132], ["H", "2a", 0.2513, 0.4729, 0.9566], ["H", "2a", 0.3288, 0.7463, 0.2994], ["H", "2a", 0.3297, 0.2795, 0.3359], ["H", "2a", 0.3945, 0.739, 0.6227], ["H", "2a", 0.4438, 0.382, 0.2046], ["H", "2a", 0.5024, 0.4884, 0.4656], ["O", "2a", 0.025, 0.8938, 0.9933], ["O", "2a", 0.1223, 0.6925, 0.1233], ["O", "2a", 0.3459, 0.9643, 0.2336], ["O", "2a", 0.4819, 0.0697, 0.0583], ["N", "2a", 0.0093, 0.7823, 0.0805], ["N", "2a", 0.3138, 0.0995, 0.7126], ["N", "2a", 0.4231, 0.6711, 0.3241], ["N", "2a", 0.4632, 0.9664, 0.1531]], "relaxed_in": "r²SCAN+rVV10", "starting_structure": "a measured one from the Crystallography Open Database"}, "values": {"filled_shells": {"C 2p": {"electrons_per_atom": 2.8, "centre_eV": -4.8, "lower_mark_eV": -9.4, "upper_mark_eV": -1.1}, "H 1s": {"electrons_per_atom": 0.7, "centre_eV": -5.48, "lower_mark_eV": -9.8, "upper_mark_eV": -2.7}, "O 2p": {"electrons_per_atom": 4.4, "centre_eV": -3.63, "lower_mark_eV": -8.4, "upper_mark_eV": -1.4}, "N 2p": {"electrons_per_atom": 2.7, "centre_eV": -5.83, "lower_mark_eV": -9.1, "upper_mark_eV": -0.9}}, "shares_within_0.3_eV_of_the_valence_band_top_percent": {"C 2p": 54, "N 2p": 32, "O 2p": 10, "H 1s": 2, "the rest": 2}, "shares_within_0.3_eV_of_the_conduction_band_bottom_percent": {"O 2p": 42, "N 2p": 29, "C 2p": 26, "the rest": 3}, "shares_of_the_highest_filled_state_percent": {"C 2p": 56, "N 2p": 31, "O 2p": 9, "H 1s": 2, "the rest": 2}, "shares_of_the_lowest_empty_state_percent": {"O 2p": 44, "N 2p": 29, "C 2p": 24, "the rest": 3}}, "ground_state": {"method": "r²SCAN+rVV10", "program": "our DFT code", "energy_above_hull_meV_per_atom": 408, "magnetic_order": "none"}, "run_times": {"this_property": ["Our DFT code, r²SCAN+rVV10 single point with density of states (66 atoms, 3×3×3 k-mesh, 7×7×7 k-mesh for the density of states): 5.3 min on 16 vCPUs (Intel Xeon)."]}}